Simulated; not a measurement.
{"formula": "LaPd6Zn", "space_group": "P4/mmm", "property": "plasma frequency and Fermi velocity", "method": {"name": "r²SCAN", "program": "The DFT code and BoltzTraP2 26.3.1", "known_error": "In our tests on 28 metals, its plasma frequencies missed the measured ones by 13% in the median and were mostly too high, most of all in the magnets Fe and FeSn, at 1.7 and 2.6 times the measured."}, "notes": ["BoltzTraP2 interpolated the bands from 6608 irreducible k-points. The sums over the Fermi surface are at 300 K, without spin–orbit coupling. The plasma frequency is Drude's, unscreened. All electrons are taken to have one mean free path λ, which isn't calculated. Correlations that make electrons heavier are left out."], "values": {"plasma_frequency_eV": 3.35, "rms_fermi_velocity_1e5_m_per_s": 3.21, "resistivity_times_mean_free_path_1e-16_ohm_m2": 16.0, "lowest_plasma_frequency_eV": 3.33, "highest_plasma_frequency_eV": 3.39, "resistivity_times_mean_free_path_along_best_axis_1e-16_ohm_m2": 14.7, "resistivity_times_mean_free_path_along_worst_axis_1e-16_ohm_m2": 16.7}, "structure": {"cell": {"a": 4.165, "c": 7.668}, "sites": [["La", "1a", 0, 0, 0], ["Pd", "1c", 0.5, 0.5, 0], ["Pd", "1d", 0.5, 0.5, 0.5], ["Pd", "4i", 0, 0.5, 0.2766], ["Zn", "1b", 0, 0, 0.5]], "relaxed_in": "r²SCAN", "starting_structure": "a calculated one from the Alexandria database"}, "ground_state": {"method": "r²SCAN", "program": "dft", "energy_above_hull_meV_per_atom": 64, "magnetic_order": "none"}, "notes_on_the_results": {"notes": ["The plasma frequency is 3.33 eV in the ab plane and 3.39 along c, with a root mean square of 3.35. On their own k-mesh, these sums have 0.69 states per eV and atom at the Fermi level.", "The resistivity times λ is 16.7 × 10⁻¹⁶ Ω m² in the ab plane and 14.7 along c, with a harmonic mean of 16.0."]}, "run_times": {"this_property": ["r²SCAN single point with band energies, 2 runs (8 atoms, 384 k-points): 10 s (bands at 65 k-points) and 17 s (bands at 147 k-points) on 4 vCPUs (AMD EPYC).", "r²SCAN single point with band energies, 16 runs (8 atoms, 384 k-points): from 10 s (bands at 369 k-points) to 70 s (bands at 1,101 k-points) on 16 vCPUs, summing to 4.8 min.", "BoltzTraP2, band interpolation and Boltzmann transport, 5 runs (8 atoms, 7 bands): from 5 s (65 irreducible k-points) to 45 s (2,448 irreducible k-points) on 4 vCPUs (AMD EPYC), summing to 69 s.", "BoltzTraP2, band interpolation and Boltzmann transport (8 atoms, 7 bands, 6,608 irreducible k-points): 3.9 min on 32 vCPUs (AMD EPYC).", "Together these used 3.4 vCPU-hours."]}}